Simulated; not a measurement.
{"formula": "La4CoIn", "space_group": "C2/m", "property": "orbital make-up of the electronic states", "method": {"name": "r²SCAN, with Löwdin's projections of the states", "program": "our DFT code", "known_error": "In our tests on 61 crystals, our DFT code and VASP agreed within 0.05 eV on a centre and 1 point on a share nine times in ten, but another choice of orbitals often changes a share by 10 to 60% of itself, and typically moves a centre by 0.1 eV, or by 0.3 for an early metal's d and 0.7 for a metal's p."}, "notes": ["Our DFT code projects the states on free atoms' orbitals, made orthogonal by Löwdin's method, and our own script averages over energy, so counts and shares are approximate.", "A shell's centre is the mean energy of the middle 80% of its filled states, over all its element's atoms, and its marks are the means around their 10% and 90% points. Its count includes its share of the bonds, so a formally empty shell has one too.", "Energies are from the Fermi level, and states are counted down to −12 eV, or −17 for La 5d, In 5s and In 5p. A shell may have gaps between its marks, so its centre is a mean and needn't be a level. Weight in a distant band can pull a mark far out, and the centre too.", "Densities of states are of both spins, and are converged to about 5%, except beside narrow peaks and in dips. Those at the Fermi level are averaged over about 0.1 eV, so beside a steep edge they take in its tail.", "The rest of the states lies in shells that aren't named, such as most elements' outer s, or in no orbital, as between the atoms. Most metals' empty p shells aren't projected on, so their neighbours' counts and shares take in part of that weight.", "The d shell of La is wide enough to take in part of the neighbours' states, so its weight in the filled states and at the Fermi level can be too high.", "The f shell of La is empty in the free atom, so its count is mixed in from other states, and its weight in the filled states and at the Fermi level depends much on the projection.", "These states are calculated without spin–orbit coupling, which would split In 5p.", "The remaining notes are on the crystal's structure and ground state.", "r²SCAN puts the magnetic metals Cr, Fe and Co too low in energy beside many of their compounds, so one that has been made can seem unstable, most of all where that element is among its competing phases."], "structure": {"cell": {"a": 17.488, "b": 7.188, "c": 6.093, "beta": 109.6}, "sites": [["La", "4g", 0, 0.2441, 0], ["La", "4i", 0.3027, 0, 0.7931], ["La", "8j", 0.1187, 0.2424, 0.6117], ["Co", "4i", 0.4658, 0, 0.6473], ["In", "4i", 0.1922, 0, 0.1945]], "relaxed_in": "r²SCAN", "starting_structure": "a calculated one from the Alexandria database"}, "values": {"filled_shells": {"La 5d": {"electrons_per_atom": 2.3, "centre_eV": -1.38, "lower_mark_eV": -3.4, "upper_mark_eV": -0.2}, "La 4f": {"electrons_per_atom": 0.2, "centre_eV": -1.16, "lower_mark_eV": -2.5, "upper_mark_eV": -0.2}, "Co 3d": {"electrons_per_atom": 7.9, "centre_eV": -1.89, "lower_mark_eV": -2.5, "upper_mark_eV": -1.0}, "In 5s": {"electrons_per_atom": 1.2, "centre_eV": -5.2, "lower_mark_eV": -5.5, "upper_mark_eV": -4.1}, "In 5p": {"electrons_per_atom": 2.2, "centre_eV": -1.17, "lower_mark_eV": -2.1, "upper_mark_eV": -0.3}}, "states_at_the_fermi_level_per_eV_per_atom": 0.85, "mean_states_per_eV_per_atom_in_ranges_from_the_fermi_level": {"−1.5 to 0 eV": 1.11, "−0.3 to 0 eV": 1.0, "0 to 0.3 eV": 0.91, "0 to 1.5 eV": 1.24}, "shares_at_the_fermi_level_percent": {"La 5d": 65, "In 5p": 9, "Co 3d": 8, "La 4f": 7, "the rest": 10}, "states_at_the_fermi_level_per_eV_per_atom_of_its_element": {"La 5d": 0.83, "La 4f": 0.095, "Co 3d": 0.4, "In 5s": 0.025, "In 5p": 0.46}}, "ground_state": {"method": "r²SCAN", "program": "our DFT code", "energy_above_hull_meV_per_atom": 29, "magnetic_order": "none"}, "notes_on_the_results": {"notes": ["Within 1.5 eV of the Fermi level the density of states, per eV and atom and averaged over about 0.1 eV, is highest (1.92) at the upper end of that range. Within 1.5 eV of the Fermi level it is lowest (0.84) at −0.75 eV."]}, "run_times": {"this_property": ["Our DFT code, r²SCAN single point with density of states (12 atoms, 6×6×6 k-mesh, 1,200-point k-mesh for the density of states): 1.9 min on 16 vCPUs (AMD EPYC)."]}}